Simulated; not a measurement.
{"title": "S in place of C, by its depth in H-covered diamond(111)", "sort": "surface segregation", "process": "epitaxy on diamond from the vapour, or its doping, pretreatment or contamination", "equation": "S (deep) + C (shallow) → S (shallow) + C (deep)", "surface": "H-covered diamond(111): unreconstructed. Each dangling bond bears H.", "series": [{"series": "surface segregation, as the dopant changes (crystal: diamond; face: (111); cover: H)", "what_changes": "the dopant", "here": "S"}, {"series": "surface segregation, as the crystal changes (dopant: S; face: (111); cover: H)", "what_changes": "the crystal", "here": "diamond"}, {"series": "surface segregation, as the face changes (dopant: S; crystal: diamond; cover: H)", "what_changes": "the face", "here": "(111)"}], "method": {"slab": "The slab has 12 atomic layers, and was built at the bulk's r²SCAN+rVV10 lattice constants. Its lowest two layers are held, as is the underside's ending of H. The top's reconstruction and cover were chosen, and weren't tested against others. The dopant was relaxed from the lattice's sites, and from those with four neighbours in the lattice also with one bond stretched. No other form, such as an interstitial, was searched for. For this record DFT relaxed all but the 48 held atoms of the slab's 224 (C₁₉₁H₃₂S), in a periodic cell of 10.06 by 10.06 Å at 120° (0.88 nm²) that is 25 Å high.", "dft": "Plane-wave PAW DFT in our DFT code, with a cutoff of 510 eV (around which the plane waves fade out), a 2×2 mesh of k-points shifted from Γ by 0.5 and 0.5 of a step, Gaussian smearing of 0.02 eV and a dipole correction. Each gas is one molecule in a box, at the same cutoff. Structures were converged on r²SCAN+rVV10's own forces, to 0.03 eV/Å unless a doubt says otherwise, by our optimiser, in which a learned potential only chooses the next point. Each energy is then a single point with a search for lower electronic states, magnetic ones included. The values in HSE06-D3(BJ), rev-vdW-DF2, RPBE and ωB97M-V are such single points on r²SCAN+rVV10's structures, and not those methods' own minima or saddles. RPBE has no dispersion term, so can put a state that dispersion binds, as it does a large adsorbed molecule, far too high.", "search": "Each slab was relaxed by DFT from the built lattice, with no search for rebuilt forms, so a lower form may exist.", "warnings": "The optimiser's points go through the program's interface for dynamics, which can warn of a trajectory's energy whenever the search jumps to an unrelated structure. A real change of electronic state at a given structure shows against its single point, and is then listed as a doubt."}, "known_errors": ["This sort of step missed our check against measurements. Against 6 measured segregation enthalpies on Si(001) and Ge(001), r²SCAN+rVV10 was off by 0.29 eV on average (53% of their mean size), and too low in 4. On the same structures the error was 0.30 eV (53%) in HSE06-D3(BJ), 0.26 eV (47%) in rev-vdW-DF2, 0.28 eV (51%) in RPBE. Of 9 differences over 0.3 eV between those cases, r²SCAN+rVV10 had the right sign in 8, and was off by 0.39 eV (72%) on average. The references are all one laboratory's, from growth that may not have reached equilibrium, and no compound was checked.", "On our structures, mostly of non-metals, VASP's single points repeated 133 of r²SCAN+rVV10's barriers to 0.008 eV on average (1% of their mean size), and 159 reaction energies to 0.012 eV (1%). A finer k-mesh moved such values by under 0.01 eV on average (under 1%), and by 0.17 eV at most.", "Segregation energies can depend more on the k-mesh than that average, where the dopant gives a carrier. A dopant can also give its carrier to the surface's own states, and its energy then needn't have levelled off by the deep reference's layer.", "Energies are electronic ones, extrapolated to no smearing, with no zero-point, thermal or entropy terms and no spin–orbit coupling. They hold for this slab and coverage, and the slab's size wasn't varied for this case."], "doubts": ["Some of these results are doubtful; see the notes after them."], "values": [{"quantity": "segregation energy to the top atomic layer"}, {"quantity": "segregation energy to the second atomic layer"}, {"quantity": "segregation energy to the third atomic layer"}, {"quantity": "segregation energy to the fourth atomic layer"}, {"quantity": "segregation energy to the top atomic layer, with that site's H gone to the gas as ½ H₂"}], "notes": ["HSE06-D3(BJ)'s values are less sure, since the program warned of the state “S in the fourth atomic layer” and the state “S in the eighth atomic layer” (density in vacuum, excitonic instability, uneven filling).", "In HSE06-D3(BJ) the total moment of the state “S in the fourth atomic layer” and the state “S in the eighth atomic layer” doesn't fit the number of electrons, since levels are partly filled over the k-points. A state with a gap may lie lower in that method.", "rev-vdW-DF2's values are less sure, since the program warned of the state “S in the third atomic layer”, the state “S in the fourth atomic layer”, the state “S in the eighth atomic layer” and the state “S in the top atomic layer, without that site's H” (density in vacuum).", "RPBE's values are less sure, since the program warned of the state “S in the third atomic layer”, the state “S in the fourth atomic layer”, the state “S in the eighth atomic layer” and the state “S in the top atomic layer, without that site's H” (density in vacuum)."], "states": {"about": "All of these are r²SCAN+rVV10's, unless a key names another method. An atom's number is its place in the cell, and a bonded neighbour is any atom within about 1.3 times the sum of the covalent radii, which at a saddle can be a mere contact. Atoms' moments are Hirshfeld's. A slab's gap and edges are those of the whole thin slab at its k-points, surface states and underside included, so they aren't the material's own. Those points omit Γ, so they can overstate even the slab's gap, and serve only to compare states. Where a molecule has no bound empty level, its LUMO is a state of its box. The dipole is the whole cell's, and is positive where its positive end is on top.", "each": [{"state": "S in the top atomic layer", "formula": "C₁₉₁H₃₂S", "forms_relaxed_by_dft": 1, "bonded_neighbours_Å": {"S6": "H223 1.55, C18 1.82, C23 1.82, C22 1.89"}, "bader_charges_e": {"S6": 0.44}, "gap_eV": {"r²SCAN+rVV10": 2.32, "HSE06-D3(BJ)": 2.6}, "band_edges_from_the_vacuum_eV": {"r²SCAN+rVV10": {"highest_filled": -3.27, "lowest_empty": -0.96}, "HSE06-D3(BJ)": {"highest_filled": -3.6, "lowest_empty": -1.0}}, "dipole_e_Å": -0.27, "positions_Å": "S6 2.52 2.90 18.40; C18 2.52 1.36 17.44; C22 1.19 3.67 17.30; C23 3.86 3.68 17.44; H223 3.57 2.30 19.37"}, {"state": "S in the second atomic layer", "formula": "C₁₉₁H₃₂S", "forms_relaxed_by_dft": 2, "bonded_neighbours_Å": {"S18": "C2 1.77, C6 1.77, C1 1.77"}, "bader_charges_e": {"S18": 0.27}, "gap_eV": {"r²SCAN+rVV10": 1.6, "HSE06-D3(BJ)": 1.9}, "band_edges_from_the_vacuum_eV": {"r²SCAN+rVV10": {"highest_filled": -2.37, "lowest_empty": -0.77}, "HSE06-D3(BJ)": {"highest_filled": -2.56, "lowest_empty": -0.66}}, "dipole_e_Å": 0.03, "positions_Å": "C1 1.06 0.61 18.04; C2 3.97 0.61 18.04; C6 2.52 3.13 18.04; S18 2.52 1.45 18.62"}, {"state": "S in the third atomic layer", "formula": "C₁₉₁H₃₂S", "forms_relaxed_by_dft": 2, "bonded_neighbours_Å": {"S34": "C54 1.72, C55 1.72, C50 1.72"}, "bader_charges_e": {"S34": 0.51}, "gap_eV": {"r²SCAN+rVV10": 0.02, "HSE06-D3(BJ)": 0.19}, "band_edges_from_the_vacuum_eV": {"HSE06-D3(BJ)": {"highest_filled": -2.03, "lowest_empty": -1.84}}, "dipole_e_Å": -0.31, "positions_Å": "S34 2.52 1.45 15.96; C50 2.52 -0.11 15.25; C54 1.16 2.23 15.25; C55 3.87 2.23 15.25"}, {"state": "S in the fourth atomic layer", "formula": "C₁₉₁H₃₂S", "forms_relaxed_by_dft": 2, "bonded_neighbours_Å": {"S54": "C38 1.71, C33 1.71, C34 1.72, C70 1.72"}, "bader_charges_e": {"S54": 0.59}, "moments_muB": {"cell": -1.0, "S54": -0.29, "C70": -0.12, "C34": -0.11}, "gap_eV": {"r²SCAN+rVV10": 0.0, "HSE06-D3(BJ)": 0.0}, "dipole_e_Å": -0.14, "positions_Å": "C33 -0.05 1.36 15.86; C34 2.69 1.35 16.05; C38 1.32 3.72 15.86; S54 1.37 2.11 15.27; C70 1.18 2.22 13.56"}, {"state": "S in the eighth atomic layer", "formula": "C₁₉₁H₃₂S", "forms_relaxed_by_dft": 2, "bonded_neighbours_Å": {"S114": "C98 1.68, C102 1.68, C97 1.68, C130 1.82"}, "bader_charges_e": {"S114": 0.56}, "moments_muB": {"cell": -0.92, "S114": -0.34, "C130": -0.12}, "gap_eV": {"r²SCAN+rVV10": 0.0, "HSE06-D3(BJ)": 0.0}, "dipole_e_Å": -0.03, "positions_Å": "C97 1.11 0.63 11.76; C98 3.93 0.64 11.76; C102 2.52 3.08 11.76; S114 2.52 1.45 11.35; C130 2.51 1.45 9.54"}, {"state": "S in the top atomic layer, without that site's H", "formula": "C₁₉₁H₃₁S", "forms_relaxed_by_dft": 1, "bonded_neighbours_Å": {"S6": "C18 1.80, C23 1.80, C22 2.03"}, "bader_charges_e": {"S6": 0.14}, "moments_muB": {"cell": 1.0, "S6": 0.36, "C22": 0.27}, "gap_eV": {"r²SCAN+rVV10": 0.67, "HSE06-D3(BJ)": 0.89}, "band_edges_from_the_vacuum_eV": {"r²SCAN+rVV10": {"highest_filled": -1.55, "lowest_empty": -0.88}, "HSE06-D3(BJ)": {"highest_filled": -1.79, "lowest_empty": -0.9}}, "dipole_e_Å": -0.22, "positions_Å": "S6 2.62 2.85 18.42; C18 2.53 1.36 17.41; C22 1.15 3.69 17.30; C23 3.86 3.67 17.41"}, {"state": "H₂ in the gas", "formula": "H₂", "bonded_neighbours_Å": {"H1": "H2 0.74"}, "bader_charges_e": {"H1": 0.0}, "homo_lumo_gap_eV": {"r²SCAN+rVV10": 10.91, "HSE06-D3(BJ)": 11.48}}]}, "notes_on_the_results": {"doubts": ["In at least one state a carrier lies partly on the slab's held underside, so the energies may differ from a thick crystal's.", "As DFT relaxed the state “S in the second atomic layer”, S18–C34 parted.", "The slab is bonded otherwise in the state “S in the second atomic layer” than in “S in the eighth atomic layer” (S18–C34 parted), so the energy between them includes that rebuilding.", "In the state “S in the third atomic layer”, C18–S34 has opened to 2.45 Å, so the dopant doesn't have all of that site's bonds.", "The program warned of the electronic state or energy of the state “S in the third atomic layer” (density in vacuum).", "The program warned of the electronic state or energy of the state “S in the fourth atomic layer” (density in vacuum).", "The program warned of the electronic state or energy of the state “S in the eighth atomic layer” (density in vacuum)."]}, "run_times": ["r²SCAN+rVV10 relaxation in our DFT code, with the learned potential PET-MAD choosing the steps, 14 runs (223 to 224 atoms): 219 to 1,785 s each on 16 vCPUs (AMD EPYC, Intel Xeon).", "r²SCAN+rVV10 single point in our DFT code, with a search for lower electronic states, 14 runs (223 to 224 atoms): 102 to 5,206 s each on 16 vCPUs (AMD EPYC, AMD EPYC 9755, Intel Xeon, Intel Xeon 6975P-C).", "r²SCAN+rVV10 relaxation of a molecule in our DFT code, with the learned potential PET-MAD choosing the steps (2 atoms): 15 s on 8 vCPUs (AMD EPYC).", "r²SCAN+rVV10 single point of a molecule in our DFT code, with a search for lower electronic states (2 atoms): 18 s on 8 vCPUs (AMD EPYC).", "rev-vdW-DF2 single point in our DFT code, with a search for lower electronic states, 6 runs (223 to 224 atoms): 109 to 905 s each on 16 vCPUs (AMD EPYC, Intel Xeon).", "RPBE single point in our DFT code, with a search for lower electronic states, 6 runs (223 to 224 atoms): 66 to 1,067 s each on 16 vCPUs (AMD EPYC, Intel Xeon).", "HSE06-D3(BJ) single point in our DFT code, with a search for lower electronic states, 6 runs (223 to 224 atoms): 21 to 58 s each on one H100.", "ωB97M-V single point in our DFT code, with a search for lower electronic states, 2 runs (224 atoms): 40 to 45 s each on one H100.", "rev-vdW-DF2 single point of a molecule in our DFT code, with a search for lower electronic states (2 atoms): 9 s on 8 vCPUs (AMD EPYC).", "RPBE single point of a molecule in our DFT code, with a search for lower electronic states (2 atoms): 6 s on 8 vCPUs (AMD EPYC).", "HSE06-D3(BJ) single point of a molecule in our DFT code, with a search for lower electronic states (2 atoms): 9 s on 8 vCPUs (AMD EPYC).", "ωB97M-V single point of a molecule in our DFT code, with a search for lower electronic states (2 atoms): 22 s on 8 vCPUs (AMD EPYC)."]}